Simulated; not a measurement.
{"step": "CH3OH* + Cl* → CH3O* + HCl*", "covered_by": "Cl*, 8 in the cell, or 7.2 a nm²", "face": "Mo(321)", "about": "Part of a network of reactions for the thermal atomic layer deposition of Mo on itself. The slab was cut from the crystal at rev-vdW-DF2's lattice (a = 3.149 Å), and is 8.2 Å thick, with its lowest 45% of atoms held. It has narrow (110) terraces, between close-packed steps. In rev-vdW-DF2's tests of this slab with Cl, CO and an adatom, a finer k-mesh than the energies' moved an energy of adsorption by up to 0.02 eV (0.9%), a wider cell (where the site was the same) by 0.010 eV (0.5%), and more held layers by 0.007 eV (0.4%), where the percentages are of those energies' mean size.", "method": "Plane-wave PAW DFT in our DFT code. rev-vdW-DF2 made the structures and vibrations, from starts that learned potentials proposed, and r²SCAN+rVV10, optB88-vdW and RPBE are single points on those structures. optB88-vdW is close kin to rev-vdW-DF2, so their agreement shows little. RPBE has no dispersion, so it binds large fragments too weakly, to the slab and to each other. A star marks what is adsorbed. Energies are electronic, with no zero-point energy unless they say so. PET-MAD ran with D3 dispersion. The slab is Mo66, with its lowest 30 atoms held, in a cell of 1.11 nm² by 25 Å, with a dipole correction. Its k-mesh is 2×2 shifted for structures and 3×3 for energies, which are extrapolated from a Gaussian smearing of 0.2 eV. Each energy had a search for lower electronic states. rev-vdW-DF2's also tested for a magnet, and the other methods have spin only where it found one. In a bond or a structure the slab's atoms are marked (s) and the layer's (l), and z is from the slab's highest atom under the layer alone. Atoms count as bonded within 1.22 times the sum of their covalent radii plus 0.1 Å, and hollows of different stacking aren't told apart. Wavenumbers are with the slab held still, so by the reduced mass the stretch of a bond to one of its atoms is too low, by up to about half where that atom is much the lighter. The layer is held still too, so the stretch of a heavy atom's bond to one of its light atoms can be several times too low. The layer's copies are spectators, and whatever the equation names is added to them. Every structure has that same count, which stay whole on the slab but are arranged anew, and its energy is taken against the layer alone, as its own search arranged it, which needn't be the lowest way. What is added can squeeze the spectators into the rest of a small cell, which can cost more than on a wide face at this coverage. Only a metal atom that is added, bare or in a complex, may bond to spectators, and not if one of its ligands is their like. Any other bond to one counts as another species, and so as another step. Whether such a layer would form, or last at a process's temperature, isn't tested here. Each reactant and product is at its lowest found, in a cell of its own with the whole layer.", "the_layer_alone_in_rev-vdW-DF2": {"copies_by_their_bonds": {"Cl to 2 Mo": 5, "Cl to 3 Mo": 3}}, "search": "The learned potential PET-MAD began 18 scans and 40 guesses with the bonds half made, tried tops in 80 further arrangements of the spectators, and refined the lowest. DFT tried 2 of its lowest paths, and a lower one may exist. Moves between sites, of the spectators too, are taken to be faster than the step.", "known_errors": ["Against 15 barriers of small molecules on Ru, Rh, Ir and NiAl, derived from measurements (three are those of functionals that match molecular beams, one of them RPBE), the mean absolute error was 0.41 eV (46% of the mean size) in rev-vdW-DF2, 0.50 (55%) in r²SCAN+rVV10, 0.35 (39%) in optB88-vdW and 0.16 (18%) in RPBE. On average rev-vdW-DF2 put the 7 from the gas 0.56 eV (77%) too low, the 5 splittings on the surface 0.29 eV (31%) too low and the 3 recombinations 0.28 eV (22%) too high. In rev-vdW-DF2, 29 differences between them of over 0.2 eV (0.87 on average) were 58% off, and 86% had the right sign. So rev-vdW-DF2 missed our pass mark (0.2 eV and 25%, with differences under 50% off and 85% right in sign). RPBE met it. Trends between faces are barely tested. No measured case had a halogen, a precursor or a large ligand, or was on Mo or a silicide.", "That check is of clean faces. Among spectators only two values were checked, water's binding among O on Ru and CO's barrier to burning among O on Rh (with 0.44 of a layer, against the measured 0.5), and the mean absolute error was 0.18 eV (20% of the mean size) in rev-vdW-DF2, 0.33 (37%) in r²SCAN+rVV10, 0.18 (21%) in optB88-vdW and 0.27 (30%) in RPBE. These are too few for a pass.", "A lower arrangement may exist. A fragment that is no step's reactant has seldom had such a start.", "Of 161 random states and tops on covered faces, a search twice as long from another seed found one lower by over 0.1 eV for 29 (18%), by 1.12 eV at most, and only a higher one for 25. It found one for 1 of the 2 that had none.", "In 14 random cases with no spin in the narrower cells, VASP's r²SCAN+rVV10 gave the saddles' heights over their two ends within 0.008 eV of this program's on average (1.0% of their mean size), and 0.04 eV at worst."], "outcome": "The top is a saddle that was converged on DFT's forces, with a negative curvature along its mode. DFT relaxations from its two sides gave the structures before and after it. Those could stop at 0.05 eV/Å, so either may be a shelf and no true minimum.", "top_above_the_reactants_eV": {"covered": {"rev-vdW-DF2": 1.08, "r²SCAN+rVV10": 1.18, "optB88-vdW": 1.06, "RPBE": 1.18, "range": "0.12 eV, 11% of their mean size (0.12 eV without RPBE)"}}, "top_above_the_products_eV": {"covered": {"rev-vdW-DF2": 0.24, "r²SCAN+rVV10": 0.23, "optB88-vdW": 0.26, "RPBE": 0.55, "range": "0.32 eV, 100% of their mean size (0.03 eV without RPBE)"}}, "reaction_energy_eV": {"covered": {"rev-vdW-DF2": 0.84, "r²SCAN+rVV10": 0.95, "optB88-vdW": 0.8, "RPBE": 0.63, "range": "0.32 eV, 40% of their mean size (0.15 eV without RPBE)", "signs": "agree"}, "clean": {"rev-vdW-DF2": 1.05, "r²SCAN+rVV10": 1.13, "optB88-vdW": 1.03, "RPBE": 1.09}}, "rates": {"about": "By transition-state theory, at kT/h over the highest in free energy of the top and the two sides, with no tunnelling, diffusion or count of equivalent paths. Where two fragments meet, a constant is per site, and is to be multiplied by both coverages. The adsorbate's atoms vibrate harmonically on a rigid slab, with imaginary modes and those under 50 cm⁻¹ raised to that, which understates the entropy of what is loosely bound. They leave out the layer's own vibrations and the entropy of its arrangements.", "°C": [200, 300, 400], "forward": {"rev-vdW-DF2_zero_point_change_to_the_top_eV": -0.1, "rev-vdW-DF2_prefactor_over_the_top_at_300_°C_per_s": "1.4e+12", "log10_rate_constant_per_s": {"rev-vdW-DF2": [1.7, 3.5, 4.8], "r²SCAN+rVV10": [0.7, 2.7, 4.1], "optB88-vdW": [2.0, 3.7, 5.0], "RPBE": [0.6, 2.7, 4.1], "range": [1.4, 1.0, 0.9], "range_without_RPBE": [1.3, 1.0, 0.9]}}, "backward": {"rev-vdW-DF2_zero_point_change_to_the_top_eV": 0.01, "rev-vdW-DF2_prefactor_over_the_top_at_300_°C_per_s": "2.4e+10", "log10_rate_constant_per_s": {"rev-vdW-DF2": [7.8, 8.2, 8.4], "r²SCAN+rVV10": [7.9, 8.3, 8.5], "optB88-vdW": [7.6, 8.0, 8.3], "RPBE": [4.5, 5.4, 6.1], "range": [3.4, 2.9, 2.4], "range_without_RPBE": [0.3, 0.3, 0.2]}}}, "in_rev-vdW-DF2": {"apart": {"CH3OH*": "O to 2 Mo", "Cl*": "Cl to 2 Mo", "CH3O*": "O to 2 Mo", "HCl*": "it lies clear of the slab"}, "along_the_path": {"before": {"eV_against_the_top_on_the_structures_mesh": -0.41, "parting_O5–H6_Å": 1.02, "forming_H6–Cl7_Å": 1.91, "bonded": "O to 2 Mo; Cl to 2 Mo"}, "top": {"eV_against_the_top_on_the_structures_mesh": 0.0, "parting_O5–H6_Å": 1.41, "forming_H6–Cl7_Å": 1.43, "bonded": "O to 2 Mo"}, "after": {"eV_against_the_top_on_the_structures_mesh": -0.14, "parting_O5–H6_Å": 1.92, "forming_H6–Cl7_Å": 1.31, "bonded": "O to 2 Mo"}}, "at_the_top": {"bonds_to_the_slab_Å": {"O5–Mo(s)": [2.15, 2.17]}, "own_bonds_Å": {"C1–H2": 1.1, "C1–H3": 1.1, "C1–H4": 1.1, "C1–O5": 1.46, "H6–Cl7": 1.43}, "bader_charge_e": -0.58, "bader_charges_e": {"C1": 0.43, "H2": 0.04, "H3": 0.04, "H4": 0.04, "O5": -1.1, "H6": 0.43, "Cl7": -0.47}, "work_function_eV": {"the_layer_alone": 5.08, "with_it": 4.76}, "wavenumbers_cm-1": "160i 104 135 152 211 215 266 284 371 867 922 1031 1134 1149 1234 1426 1434 1438 2960 3047 3054", "to_the_nearest_spectators_Å": ["C1–Cl(l) 3.07", "C1–Cl(l) 3.08", "Cl7–Cl(l) 3.15"], "structure_Å": "C1 0.00 0.00 2.91; H2 -0.75 -0.79 3.02; H3 0.95 -0.31 3.36; H4 -0.36 0.93 3.37; O5 0.24 0.26 1.49; H6 1.16 1.33 1.59; Cl7 2.02 2.42 1.91; Mo(s) -1.27 0.65 -0.02; Mo(s) 0.74 -1.16 -0.05; Cl(l) 1.30 -2.59 1.91; Cl(l) -2.66 1.20 1.94; Cl(l) -0.29 4.15 0.68"}}, "notes": ["HCl* is bound differently on the clean face (Cl to 2 Mo), so the two faces' values are of unlike states."], "doubts": ["Some of these results are doubtful; see the notes after them."], "notes_on_the_results": {"doubts": ["In rev-vdW-DF2 3 of 4 starts of HCl* on the clean face didn't stay as they were. The lowest of those became Cl* + H*, 2.75 eV below the given state, which may be short-lived."]}, "run_times": ["a search for a fragment's layers with the learned potential PET-MAD (84 atoms): 1,745 s on 16 vCPUs (AMD EPYC).", "anneals by molecular dynamics, and relaxations with a learned potential, and not DFT (74 atoms): 164 s on one shared H100.", "relaxations with a learned potential, and not DFT (74 atoms): 1 s on one shared H100.", "rev-vdW-DF2 relaxation of a slab in our DFT code, 4 runs (74 atoms): 88 to 108 s each on 16 vCPUs (AMD EPYC).", "rev-vdW-DF2 single point on a slab in our DFT code, with a search for lower electronic states, 3 runs (74 to 81 atoms): 23 to 725 s each on 16 vCPUs (AMD EPYC, Intel Xeon).", "a search for a fragment's poses with the learned potential PET-MAD (72 atoms): 202 s on 16 vCPUs (Intel Xeon).", "a search for a step's saddles with the learned potential PET-MAD, 2 runs (73 to 81 atoms): 1,266 to 1,734 s each on 16 vCPUs (AMD EPYC, Intel Xeon).", "a search for a fragment's poses among spectators with the learned potential PET-MAD (80 atoms): 438 s on 16 vCPUs (Intel Xeon).", "rev-vdW-DF2 search for a saddle and its ends in our DFT code, with the learned potential PET-MAD choosing the steps (81 atoms): 1,739 s on 16 vCPUs (Intel Xeon).", "r²SCAN+rVV10 single point on a slab in our DFT code, with a search for lower electronic states, 2 runs (74 to 81 atoms): 146 to 201 s each on 16 vCPUs (AMD EPYC).", "optB88-vdW single point on a slab in our DFT code, with a search for lower electronic states, 2 runs (74 to 81 atoms): 78 to 123 s each on 16 vCPUs (AMD EPYC).", "RPBE single point on a slab in our DFT code, with a search for lower electronic states, 2 runs (74 to 81 atoms): 65 to 205 s each on 16 vCPUs (AMD EPYC, Intel Xeon).", "rev-vdW-DF2 force constants of an adsorbate by finite differences in our DFT code, 2 runs (81 atoms): 603 to 1,447 s each on 16 vCPUs (Intel Xeon)."]}